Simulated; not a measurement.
{"formula": "Na3VCl6", "space_group": "C2", "property": "band gap", "method": {"name": "HSE06, without phonons or spin–orbit coupling", "program": "dft", "known_error": "In our tests on 44 magnetic insulators of 3d metals, HSE06 missed the measured gap, mostly an edge of absorption, by 0.7 eV on average, and was usually too wide."}, "notes": ["The least direct gap is taken within one spin.", "Excitations within a partly filled d shell can absorb light far below this gap.", "Coordinates of k are in the reciprocal axes of the conventional cell.", "The remaining notes are on the crystal's structure and ground state.", "r²SCAN+U+rVV10 can choose the wrong magnetic order, or give one to a crystal that really has none."], "caution": "The crystal's structure or ground state is in some doubt; see the notes after the results.", "values": {"band_gap_eV": 3.01, "gap_type": "indirect", "valence_top_at": "zone-boundary point k = (0, 1, 0)", "conduction_bottom_at": "Γ", "least_direct_gap_eV": 3.08, "least_direct_gap_at": "zone-boundary point k = (0, 1, 0)", "sizes_of_the_largest_moments_within_atomic_spheres_μB": {"V": 1.77}}, "structure": {"cell": {"a": 6.736, "b": 11.388, "c": 6.604, "beta": 110.66}, "sites": [["Na", "2a", 0, 0, 0], ["Na", "2a", 0, 0.3279, 0], ["Na", "2b", 0, 0.8422, 0.5], ["V", "2a", 0, 0.6613, 0], ["Cl", "4c", 0.2232, 0.8103, 0.2266], ["Cl", "4c", 0.2131, 0.6633, 0.7753], ["Cl", "4c", 0.2281, 0.512, 0.2268]], "relaxed_in": "r²SCAN+U+rVV10 (U = 1 eV on V)", "starting_structure": "a calculated one, made by putting other elements into a structure from the Materials Project or the Crystallography Open Database and relaxing it with the learned potential PET-OMat"}, "ground_state": {"method": "r²SCAN+U+rVV10", "program": "dft", "energy_above_hull_meV_per_atom": 20, "band_gap_eV": 1.54, "magnetic_order": "ferromagnetic", "kind_of_order_is_decided_in_this_method": false}, "notes_on_the_results": {"notes": ["Both edges belong to the majority spin.", "The remaining notes are on the crystal's structure and ground state.", "Another structure of this formula, one built by analogy in space group P-31c, lies 13 meV per atom below the crystal.", "The magnetic order is undecided, since the lowest states are too close to rank with confidence.", "The gap depends on the order: in r²SCAN+U+rVV10 and on the same k-points, another state, with opposed spins and no net moment, has a gap that is 0.16 eV wider."]}, "run_times": {"this_property": ["HSE06 single point with band energies (10 atoms, 36 k-points, bands at 4 k-points, spin-polarised): 17 s on 16 vCPUs (AMD EPYC)."]}}